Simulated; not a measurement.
{"formula": "TiNi2Cu", "space_group": "Pmmn", "property": "Raman spectrum", "method": {"name": "harmonic modes at Γ, from force constants by perturbation theory in r²SCAN", "program": "The DFT code, with our own scripts for the modes and their symmetries", "known_error": "In our tests on 8 metals, half of 23 measured Raman lines were met within 2.1%, but three were 13 to 15% off."}, "notes": ["The lines' areas aren't calculated.", "The k-points can move a metal's low modes far: in our tests a denser mesh raised one by half in one metal, and made a large imaginary one real in another.", "The remaining notes are on the crystal's structure and ground state.", "A real form can lie above another if it is made at high pressure or temperature. DFT can also misrank two forms, as r²SCAN puts rutile above anatase, and hcp Co above bcc."], "caution": "Some of these results are doubtful; see the notes after them.", "structure": {"origin_choice": 2, "cell": {"a": 4.189, "b": 5.14, "c": 4.382}, "sites": [["Ti", "2a", 0.25, 0.25, 0.1694], ["Ni", "4e", 0.25, 0.0012, 0.6737], ["Cu", "2b", 0.25, 0.75, 0.1918]], "relaxed_in": "r²SCAN", "starting_structure": "a calculated one from the Materials Project"}, "values": {"lines_allowed_by_symmetry": 12, "strongest_line_cm-1": null, "strongest_line_percent_of_area": null, "strongest_line_efficiency_1e-9_per_cm_per_sr": null, "total_efficiency_1e-9_per_cm_per_sr": null, "lines": [{"frequency_cm-1": 140, "symmetry": "Ag", "kinetic_energy_and_motion": "Ni 50%, Cu 40%"}, {"frequency_cm-1": 147, "symmetry": "B3g", "kinetic_energy_and_motion": "Ni 97%"}, {"frequency_cm-1": 152, "symmetry": "B2g", "kinetic_energy_and_motion": "Cu 69%, Ni 28%"}, {"frequency_cm-1": 153, "symmetry": "B3g", "kinetic_energy_and_motion": "Cu 61%, Ti 34%"}, {"frequency_cm-1": 173, "symmetry": "B2g", "kinetic_energy_and_motion": "Ti 59%, Ni 36%"}, {"frequency_cm-1": 185, "symmetry": "Ag", "kinetic_energy_and_motion": "Ti 54%, Cu 40%"}, {"frequency_cm-1": 209, "symmetry": "B1g", "kinetic_energy_and_motion": "Ni 100%"}, {"frequency_cm-1": 223, "symmetry": "B3g", "kinetic_energy_and_motion": "Ni 96%"}, {"frequency_cm-1": 224, "symmetry": "Ag", "kinetic_energy_and_motion": "Ni 94%"}, {"frequency_cm-1": 271, "symmetry": "Ag", "kinetic_energy_and_motion": "Ni 50%, Ti 34%, Cu 16%"}, {"frequency_cm-1": 280, "symmetry": "B2g", "kinetic_energy_and_motion": "Ti 39%, Ni 36%, Cu 25%"}, {"frequency_cm-1": 290, "symmetry": "B3g", "kinetic_energy_and_motion": "Ti 64%, Cu 33%"}], "optical_modes_by_where_symmetry_allows_them": {"Raman": "4Ag + B1g + 3B2g + 4B3g", "infrared": "3B1u + 3B2u + 2B3u", "neither Raman nor infrared": "Au"}}, "ground_state": {"method": "r²SCAN", "program": "dft", "energy_above_hull_meV_per_atom": 23, "magnetic_order": "none"}, "notes_on_the_results": {"notes": ["In r²SCAN the crystal has no gap, so any laser would be in resonance.", "A separate calculation of its harmonic spectrum, by frozen waves, found no imaginary mode at its own wavevectors.", "The remaining notes are on the crystal's structure and ground state.", "Another structure of this formula, one from the Materials Project in space group I4/mmm, lies 14 meV per atom below the crystal."]}, "run_times": {"this_property": ["r²SCAN DFPT Γ-point phonons with their ground state (8 atoms, 896 k-points): 8.4 min on 16 vCPUs (AMD EPYC)."]}}